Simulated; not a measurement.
{"step": "Ru(tmm)(CO)3* + O* → Ru(CH2C(CH)CH2)(CO)3* + OH*", "covered_by": "O*, 8 in the cell, or 5.0 a nm²", "abbreviations": {"tmm": "trimethylenemethane, C4H6"}, "face": "Ru(0001)", "about": "Part of a network of reactions for the thermal atomic layer deposition of Ru on itself. The slab was cut from the crystal at rev-vdW-DF2's lattice (a = 2.711, c = 4.276 Å), and is 6.4 Å thick, with its lowest 50% of atoms held. In rev-vdW-DF2's tests of this slab with Cl, CO and an adatom, a finer k-mesh than the energies' moved an energy of adsorption by up to 0.01 eV (0.5%), a wider cell (where the site was the same) by 0.01 eV (0.6%), and more held layers by 0.07 eV (3.3%), where the percentages are of those energies' mean size.", "method": "Plane-wave PAW DFT in our DFT code. rev-vdW-DF2 made the structures and vibrations, from starts that learned potentials proposed, and r²SCAN+rVV10, optB88-vdW and RPBE are single points on those structures. optB88-vdW is close kin to rev-vdW-DF2, so their agreement shows little. RPBE has no dispersion, so it binds large fragments too weakly, to the slab and to each other. A star marks what is adsorbed. Energies are electronic, with no zero-point energy unless they say so. PET-MAD ran with D3 dispersion. The slab is Ru100, with its lowest 50 atoms held, in a cell of 1.59 nm² by 25 Å, with a dipole correction. Its k-mesh is 2×2 shifted for structures and 3×3 shifted for energies, which are extrapolated from a Gaussian smearing of 0.2 eV. Each energy had a search for lower electronic states. rev-vdW-DF2's also tested for a magnet, and the other methods have spin only where it found one. In a bond or a structure the slab's atoms are marked (s) and the layer's (l), and z is from the slab's highest atom under the layer alone. Atoms count as bonded within 1.22 times the sum of their covalent radii plus 0.1 Å, and hollows of different stacking aren't told apart. Wavenumbers are with the slab held still, so by the reduced mass the stretch of a bond to one of its atoms is too low, by up to about half where that atom is much the lighter. The layer is held still too, so the stretch of a heavy atom's bond to one of its light atoms can be several times too low. The layer's copies are spectators, and whatever the equation names is added to them. Every structure has that same count, which stay whole on the slab but are arranged anew, and its energy is taken against the layer alone, as its own search arranged it, which needn't be the lowest way. What is added can squeeze the spectators into the rest of a small cell, which can cost more than on a wide face at this coverage. Only a metal atom that is added, bare or in a complex, may bond to spectators, and not if one of its ligands is their like. Any other bond to one counts as another species, and so as another step. Whether such a layer would form, or last at a process's temperature, isn't tested here. Each reactant and product is at its lowest found, in a cell of its own with the whole layer. But Ru(tmm)(CO)3* was sought by landing the free molecule, so a lower form may lie behind a barrier. A path may pass through such a form, and the values still count from the given one.", "the_layer_alone_in_rev-vdW-DF2": {"copies_by_their_bonds": {"O to 3 Ru": 8}}, "search": "The learned potential PET-MAD began 18 scans and 40 guesses with the bonds half made, tried tops in 64 further arrangements of the spectators, and refined the lowest. DFT tried 3 of its lowest paths, and a lower one may exist. Moves between sites, of the spectators too, are taken to be faster than the step.", "known_errors": ["Against 15 barriers of small molecules on Ru, Rh, Ir and NiAl, derived from measurements (three are those of functionals that match molecular beams, one of them RPBE), the mean absolute error was 0.41 eV (46% of the mean size) in rev-vdW-DF2, 0.50 (55%) in r²SCAN+rVV10, 0.35 (39%) in optB88-vdW and 0.16 (18%) in RPBE. On average rev-vdW-DF2 put the 7 from the gas 0.56 eV (77%) too low, the 5 splittings on the surface 0.29 eV (31%) too low and the 3 recombinations 0.28 eV (22%) too high. In rev-vdW-DF2, 29 differences between them of over 0.2 eV (0.87 on average) were 58% off, and 86% had the right sign. So rev-vdW-DF2 missed our pass mark (0.2 eV and 25%, with differences under 50% off and 85% right in sign). RPBE met it. Trends between faces are barely tested. No measured case had a halogen, a precursor or a large ligand, or was on Mo or a silicide.", "In all 26 whole reactions that were checked against tabulated enthalpies (of metal halides, carbonyls and RuO₄), all four methods put the way from the gaseous precursor to the film too far uphill, by a mean 1.6 to 1.9 eV a molecule (47% to 57% of the mean size). Their spread doesn't show this error, and how it's shared among the steps is unknown.", "That check is of clean faces. Among spectators only two values were checked, water's binding among O on Ru and CO's barrier to burning among O on Rh (with 0.44 of a layer, against the measured 0.5), and the mean absolute error was 0.18 eV (20% of the mean size) in rev-vdW-DF2, 0.33 (37%) in r²SCAN+rVV10, 0.18 (21%) in optB88-vdW and 0.27 (30%) in RPBE. These are too few for a pass.", "A lower arrangement may exist. A fragment that is no step's reactant has seldom had such a start.", "Of 161 random states and tops on covered faces, a search twice as long from another seed found one lower by over 0.1 eV for 29 (18%), by 1.12 eV at most, and only a higher one for 25. It found one for 1 of the 2 that had none.", "In 14 random cases with no spin in the narrower cells, VASP's r²SCAN+rVV10 gave the saddles' heights over their two ends within 0.008 eV of this program's on average (1.0% of their mean size), and 0.04 eV at worst."], "outcome": "The top is a saddle that was converged on DFT's forces, with a negative curvature along its mode. DFT relaxations from its two sides gave the structures before and after it. Those could stop at 0.05 eV/Å, so either may be a shelf and no true minimum.", "top_above_the_reactants_eV": {"covered": {"rev-vdW-DF2": 1.4, "r²SCAN+rVV10": 1.55, "optB88-vdW": 1.45, "RPBE": 1.49, "range": "0.15 eV, 10% of their mean size (0.15 eV without RPBE)"}, "clean": {"rev-vdW-DF2": 1.5, "r²SCAN+rVV10": 1.6, "optB88-vdW": 1.6, "RPBE": 1.65}}, "rise_of_the_top_from_the_clean_face_eV": {"rev-vdW-DF2": 1.28, "r²SCAN+rVV10": 1.44, "optB88-vdW": 1.27, "RPBE": 1.44, "range": "0.17 eV, 13% of their mean size (0.17 eV without RPBE)", "signs": "agree"}, "rates": {"about": "By transition-state theory, at kT/h over the highest in free energy of the top and the two sides, with no tunnelling, diffusion or count of equivalent paths. Where two fragments meet, a constant is per site, and is to be multiplied by both coverages. The adsorbate's atoms vibrate harmonically on a rigid slab, with imaginary modes and those under 50 cm⁻¹ raised to that, which understates the entropy of what is loosely bound. They leave out the layer's own vibrations and the entropy of its arrangements. The products apart have no energy here, so no rise to them is counted.", "°C": [200, 300, 400], "forward": {"rev-vdW-DF2_zero_point_change_to_the_top_eV": -0.11, "rev-vdW-DF2_prefactor_over_the_top_at_300_°C_per_s": "3.6e+12", "log10_rate_constant_per_s": {"rev-vdW-DF2": [-1.3, 1.2, 2.9], "r²SCAN+rVV10": [-2.8, -0.1, 1.8], "optB88-vdW": [-1.8, 0.7, 2.5], "RPBE": [-2.2, 0.4, 2.2], "range": [1.5, 1.3, 1.1], "range_without_RPBE": [1.5, 1.3, 1.1]}}}, "in_rev-vdW-DF2": {"apart": {"Ru(tmm)(CO)3*": "Ru to 3 Ru; C to 3 Ru; C to 1 Ru (×2)", "O*": "O to 3 Ru"}, "along_the_path": {"before": {"eV_against_the_top_on_the_structures_mesh": -1.07, "parting_C6–H7_Å": 1.1, "forming_H7–O18_Å": 2.25, "bonded": "Ru to 3 Ru; C to 1 Ru (×2); C to 3 Ru; O to 1 Ru; O to 3 Ru"}, "top": {"eV_against_the_top_on_the_structures_mesh": 0.0, "parting_C6–H7_Å": 1.53, "forming_H7–O18_Å": 1.24, "bonded": "Ru to 3 Ru; C to 2 Ru; H to 1 Ru; C to 1 Ru; C to 3 Ru; O to 1 Ru; O to 3 Ru"}, "after": {"eV_against_the_top_on_the_structures_mesh": -0.79, "parting_C6–H7_Å": 2.95, "forming_H7–O18_Å": 0.98, "bonded": "Ru to 3 Ru; C to 2 Ru; C to 1 Ru; C to 3 Ru; O to 1 Ru; O to 2 Ru"}}, "at_the_top": {"bonds_to_the_slab_Å": {"Ru1–Ru(s)": [2.68, 2.69, 3.13], "C6–Ru(s)": [2.17, 2.18], "H7–Ru(s)": [1.92], "C12–Ru(s)": [2.02], "C14–Ru(s)": [2.06, 2.23, 2.23], "O15–Ru(s)": [2.17], "O18–Ru(s)": [2.05, 2.08, 2.17]}, "own_bonds_Å": {"Ru1–C2": 2.26, "Ru1–C5": 2.17, "C2–C5": 1.42, "C5–C6": 1.49, "Ru1–C9": 2.22, "C5–C9": 1.44, "Ru1–C12": 2.08, "C12–O13": 1.19, "Ru1–C14": 2.13, "C14–O15": 1.26, "Ru1–C16": 1.89, "C16–O17": 1.15, "H7–O18": 1.24}, "bader_charge_e": -1.39, "bader_charges_e": {"Ru1": 0.65, "C2": -0.11, "C5": -0.05, "C6": -0.41, "C9": -0.12, "C12": 0.7, "O13": -1.1, "C14": 0.37, "O15": -1.04, "C16": 0.99, "O17": -1.08, "O18": -0.9}, "work_function_eV": {"the_layer_alone": 5.69, "with_it": 5.3}, "wavenumbers_cm-1": "1471i 56 60 68 87 106 142 159 176 189 210 251 298 303 333 341 355 358 377 380 411 415 430 446 460 463 480 509 518 543 654 717 783 805 863 930 953 966 1002 1023 1174 1290 1331 1374 1418 1440 1457 1699 2014 2876 3038 3041 3128 3132", "to_the_nearest_spectators_Å": ["H10–O(l) 2.25", "O18–O(l) 2.73", "O18–O(l) 2.74"], "structure_Å": "Ru1 0.00 0.00 2.19; C2 -1.92 0.60 3.22; H3 -1.87 0.18 4.23; H4 -2.84 0.41 2.67; C5 -1.11 1.72 2.90; C6 -1.42 2.68 1.81; H7 -2.93 2.91 1.82; H8 -1.24 3.71 2.16; C9 0.16 1.74 3.56; H10 0.91 2.48 3.26; H11 0.23 1.38 4.59; C12 2.06 0.07 1.86; O13 3.09 0.10 2.46; C14 -1.26 -1.53 1.41; O15 -2.21 -2.11 1.99; C16 0.37 -1.15 3.64; O17 0.59 -1.89 4.50; O18 -4.04 3.23 1.38; Ru(s) 1.46 0.03 -0.06; Ru(s) -0.04 2.38 0.15; Ru(s) -1.37 0.07 -0.13; Ru(s) -2.60 2.38 0.00; Ru(s) -2.70 -2.28 -0.12; Ru(s) 0.02 -2.26 -0.03; Ru(s) -5.43 2.46 0.04; Ru(s) -4.07 4.75 0.00; O(l) 1.40 3.27 1.21; O(l) -2.63 5.56 1.17; O(l) -5.33 0.82 1.18"}}, "notes": ["Some of the clean face's values are from a cell of another width."], "doubts": ["Some of these results are doubtful; see the notes after them."], "notes_on_the_results": {"doubts": ["In rev-vdW-DF2 1 of 5 starts of Ru(tmm)(CO)3* on the clean face didn't stay as they were. The lowest of those became Ru(tmm)(CO)2* + CO*, 0.20 eV below the given state, which may be short-lived."]}, "run_times": ["a search for a fragment's layers with the learned potential PET-MAD (137 atoms): 3,325 s on 16 vCPUs (AMD EPYC).", "anneals by molecular dynamics, and relaxations with a learned potential, and not DFT (108 atoms): 91 s on one shared H100.", "relaxations with a learned potential, and not DFT (108 atoms): 1 s on one shared H100.", "rev-vdW-DF2 relaxation of a slab in our DFT code, 4 runs (108 atoms): 76 to 169 s each on 16 vCPUs (AMD EPYC).", "rev-vdW-DF2 single point on a slab in our DFT code, with a search for lower electronic states, 3 runs (108 atoms): 48 to 730 s each on 16 vCPUs (AMD EPYC).", "a search for a fragment's poses with the learned potential PET-MAD (117 atoms): 906 s on 16 vCPUs (AMD EPYC).", "a search for a step's saddles with the learned potential PET-MAD, 2 runs (118 to 126 atoms): 546 to 1,125 s each on 16 vCPUs (AMD EPYC).", "a search for a fragment's poses among spectators with the learned potential PET-MAD (125 atoms): 1,151 s on 16 vCPUs (AMD EPYC).", "rev-vdW-DF2 search for a saddle and its ends in our DFT code, with the learned potential PET-MAD choosing the steps (126 atoms): 1,607 s on 16 vCPUs (AMD EPYC).", "r²SCAN+rVV10 single point on a slab in our DFT code, with a search for lower electronic states, 2 runs (108 to 126 atoms): 391 to 403 s each on 16 vCPUs (AMD EPYC).", "optB88-vdW single point on a slab in our DFT code, with a search for lower electronic states, 2 runs (108 to 126 atoms): 111 to 126 s each on 16 vCPUs (AMD EPYC).", "RPBE single point on a slab in our DFT code, with a search for lower electronic states, 2 runs (108 to 126 atoms): 74 to 106 s each on 16 vCPUs (AMD EPYC).", "a run of our DFT code that needed more memory (126 atoms): 962 s on 16 vCPUs (AMD EPYC).", "rev-vdW-DF2 single point on a slab in our DFT code, with a search for lower electronic states (126 atoms): 378 s on 32 vCPUs (AMD EPYC).", "rev-vdW-DF2 force constants of an adsorbate by finite differences in our DFT code, 3 runs (126 atoms): 1,120 to 1,586 s each on 16 vCPUs (AMD EPYC)."]}